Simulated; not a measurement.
{"formula": "Co3CrS4", "space_group": "P-43m", "property": "lattice thermal conductivity", "of": {"temperature_K": 300}, "method": {"name": "harmonic phonons by finite displacements in r²SCAN", "program": "The DFT code for the forces and phonopy 4.13 for the interpolation, with our own scripts for the force constants and sums"}, "notes": ["Its magnetic state has less symmetry than its space group, as has any distortion that comes with it, which can split modes, and where it makes two kinds of one named point, the softer is listed.", "The electrons are smeared by 0.15 eV, which weakens any anomaly that comes from the Fermi surface.", "The k-points can move a metal's low modes far: in our tests a denser mesh raised one by half in one metal, and made a large imaginary one real in another.", "r²SCAN can invent an imaginary mode in a magnetic metal: in our test it gave a stable ferromagnet (hcp Co) a large one, in two programs.", "The remaining notes are on the crystal's structure and ground state.", "r²SCAN can give a metal moments that are too large, or that the real one lacks, and can choose the wrong order.", "r²SCAN puts the magnetic metals Cr, Fe and Co too low in energy beside many of their compounds, so this crystal's energy above the hull may be too high."], "caution": "Some of these results are doubtful; see the notes after them.", "values": {"conductivity_W_per_m_K": null}, "structure": {"cell": {"a": 5.26}, "sites": [["Co", "3c", 0, 0.5, 0.5], ["Cr", "1b", 0.5, 0.5, 0.5], ["S", "4e", 0.2561, 0.2561, 0.2561]], "relaxed_in": "r²SCAN", "starting_structure": "a calculated one from the Alexandria database"}, "ground_state": {"method": "r²SCAN", "program": "dft", "energy_above_hull_meV_per_atom": 139, "magnetic_order": "antiferromagnetic"}, "notes_on_the_results": {"notes": ["No conductivity was calculated, since the Boltzmann equation needs every phonon to be real.", "Harmonic force constants are symmetric, but those from this crystal's frozen waves depart from that by up to 5 eV/Å², where under 0.01 is usual. So the waves' forces are unsound, perhaps because the electrons didn't keep one state as the atoms moved, and they don't show whether the crystal would distort. None of the spectrum's numbers counts as a value.", "The imaginary modes weren't calculated again with more k-points, although too few can make one where the bands are steep.", "There are imaginary modes at 2 of the 6 wavevectors that were calculated. The lowest calculated mode is 520i cm⁻¹ at Γ. It has 84% of its kinetic energy on Co. Co moves furthest.", "The remaining notes are on the crystal's structure and ground state.", "In its magnetic order, a distortion strains the crystal by up to 1.5% and shifts atoms by up to 0.03 Å, which is averaged out in the structure that is given.", "The ground state's bands, in r²SCAN, touch or overlap only slightly, and that functional can close a real gap."], "on_the_method": {"known_error": "This calculation's forces are unsound, so the errors that the method had in our tests don't apply to it."}}, "run_times": {"this_property": ["r²SCAN single point, 64 runs (spin-polarised): from 35 s (16 atoms, 384 k-points) to 8.2 min (32 atoms, 192 k-points) on 16 vCPUs, summing to 5.0 h.", "phonopy, phonon spectrum and thermal properties from given force constants (8 atoms): 2 s on 4 vCPUs (AMD EPYC).", "phonopy, phonon density of states from given force constants (8 atoms): 1 s on 4 vCPUs (AMD EPYC).", "Together these used 80 vCPU-hours."]}}